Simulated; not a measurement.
{"formula": "Ag2BeGeS4", "space_group": "I-4", "property": "surface energy and band edges", "of": {"face": "(1 0 1)", "terminations": ["S, with Be at 0.37 Å beneath it as cut", "Ag, with S at 0.55 Å beneath it as cut"]}, "method": {"name": "r²SCAN on a slab", "program": "dft"}, "notes": ["The cut breaks 9.3 Ag–S (2.55 to 2.56 Å) and 3.1 Be–S (2.12 Å) bonds per nm², for the two new faces together.", "The slab's two sides differ, so its energy and stress are their means, and any pair of numbers is in the order of the terminations.", "The slab is bare and stoichiometric. A learned potential (PET-OMat) chose its cut.", "The remaining notes are on the crystal's structure and ground state.", "r²SCAN puts Cu's and Ag's filled d levels too high, so such a compound's gap is typically 0.6 to 1.1 eV too narrow, and can close."], "caution": "Some of these results are doubtful; see the notes after them.", "values": {"mean_surface_energy_J_per_m2": null, "ionisation_energy_eV": null, "electron_affinity_eV": null}, "structure": {"cell": {"a": 5.67, "c": 9.837}, "sites": [["Ag", "2a", 0, 0, 0], ["Ag", "2c", 0, 0.5, 0.25], ["Be", "2b", 0, 0, 0.5], ["Ge", "2d", 0, 0.5, 0.75], ["S", "8g", 0.194, 0.2426, 0.6193]], "relaxed_in": "r²SCAN", "starting_structure": "a calculated one, made by putting other elements into a structure from the Materials Project or the Crystallography Open Database and relaxing it with the learned potential PET-OMat", "slab": {"atoms": 40, "thickness_A": 24.6, "surface_cell": {"a": 5.67, "b": 6.35, "gamma": 116.5}}}, "ground_state": {"method": "r²SCAN", "program": "dft", "energy_above_hull_meV_per_atom": 0, "magnetic_order": "none"}, "notes_on_the_results": {"notes": ["As cut, the slab has an electric field inside, from a polar cut or from charge that passes between its sides, and it wasn't relaxed. Another termination of this face needn't have one. Such a field tilts a slab's levels, and makes its energy depend on its thickness. So its figures are unreliable, and none is given as a value."], "on_the_method": {"known_error": "None applies, since it gives no value."}}, "run_times": {"this_property": ["The learned potential PET-OMat, first guess at the structure, which DFT may not use (8 atoms): 11 s on 4 vCPUs (Intel Xeon).", "The learned potential PET-OMat, screening and relaxations of candidate slabs, 4 runs (at most 128 atoms): from 72 s (1 face) to 6.8 min (14 faces) on 16 vCPUs (AMD EPYC), summing to 11 min.", "r²SCAN single point, 21 runs: from 15 s (48 atoms, 6 k-points, cell with vacuum) to 5.3 min (96 atoms, 30 k-points, cell with vacuum) on 16 vCPUs (AMD EPYC), summing to 27 min.", "r²SCAN single point, 8 runs: from 8 s (8 atoms, 72 k-points) to 50 s (48 atoms, 4 k-points, cell with vacuum) on 4 vCPUs (AMD EPYC), summing to 2.3 min.", "r²SCAN relaxation in a fixed cell, 4 runs (cell with vacuum): from 30 s (48 atoms, 4 k-points, 6 steps) to 75 s (80 atoms, 6 k-points, 7 steps) on 16 vCPUs (AMD EPYC), summing to 3.2 min.", "r²SCAN single point with band energies, 2 runs (80 atoms, cell with vacuum): 1.9 min (9 k-points, bands at 14 k-points) and 2.9 min (8 k-points, bands at 22 k-points) on 16 vCPUs (AMD EPYC).", "r²SCAN single point with band energies (8 atoms, 4×4×4 k-mesh, bands at 1 k-point): 5 s on 4 vCPUs (AMD EPYC).", "HSE06 single point with band energies (8 atoms, 4×4×4 k-mesh, bands at 2 k-points): 21 s on 16 vCPUs (AMD EPYC).", "HSE06 single point, 2 runs (48 atoms, cell with vacuum): 19 min (6 k-points) and 25 min (4 k-points) on 16 vCPUs (AMD EPYC).", "Together these used 24 vCPU-hours.", "These runs were for 7 cuts of its faces together."]}}